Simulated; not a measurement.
{"formula": "MoPt6Cu", "space_group": "P4/mmm", "property": "optical response and colour of a metal", "method": {"name": "r²SCAN", "program": "dft", "known_error": "In our tests on 21 metals, its reflectance near 633 nm missed the measured one by 4 percentage points in the median, but by 19 to 28 in copper, TiN and AuAl₂, and in an earlier test by 38 in VN."}, "notes": ["The spectrum is that of independent particles, without local fields or spin–orbit coupling. The free electrons' damping isn't calculated, but taken as 0.1 eV. The transitions between bands are smeared by 0.1 eV, and their lifetimes, which would smooth peaks and dips, are left out.", "A reflectance is a flat surface's at normal incidence, and the colour is that of its mirror reflection in daylight. They and ε are means over polarisations. The film is free-standing and has that mean ε, and the sunlight is AM1.5G. The sphere is far smaller than the wavelength, and a value for a range is a mean over photon energy.", "The lowest plasmon is taken as the first energy at which ε₁ rises through zero with an ε₂ under 2, or under 5 if that zero is sharp."], "caution": "The crystal's structure or ground state is in some doubt; see the notes after the results.", "structure": {"cell": {"a": 5.532, "c": 3.872}, "sites": [["Mo", "1a", 0, 0, 0], ["Pt", "2f", 0, 0.5, 0], ["Pt", "4k", 0.2468, 0.2468, 0.5], ["Cu", "1c", 0.5, 0.5, 0]], "relaxed_in": "r²SCAN", "starting_structure": "a guess, made by putting other elements into another crystal's structure, and relaxing or resizing it with learned potentials"}, "values": {"unscreened_plasma_energy_of_free_electrons_eV": 3.89, "least_unscreened_plasma_energy_over_polarisations_eV": 3.46, "polarisation_of_plasmon_and_onset": "across c", "lowest_plasmon_eV": null, "interband_onset_eV": null, "reflectance_percent": {"450 nm": 71, "550 nm": 74, "633 nm": 73, "650 nm": 73}, "permittivity_at_633_nm": {"ε1": -18, "ε2": 53}, "interband_ε2": {"0.5 eV": 59, "0.75 eV": 80, "1 eV": 84, "1.25 eV": 65, "1.5 eV": 59, "2 eV": 50, "3 eV": 18, "5 eV": 5.7}, "plasmonic_quality_−ε1/ε2_at_633_nm": 0.34, "colour_CIELAB": {"L*": 89, "a*": -1, "b*": 2, "C*": 2}, "sunlight_absorbed_by_an_opaque_piece_percent": 29, "daylight_through_a_10_nm_film_percent": 8, "width_of_hyperbolic_range_eV": 0.0, "absorption_of_a_small_sphere_in_water_um2_per_um3": {"400 to 700 nm": 7.7, "700 to 1350 nm": 2.1}, "mean_interband_ε2_from_800_to_2500_nm": 72}, "ground_state": {"method": "r²SCAN", "program": "dft", "energy_above_hull_meV_per_atom": 0, "magnetic_order": "none"}, "notes_on_the_results": {"notes": ["The free electrons' plasma energy is 3.89 eV (4.1 across c and 3.5 along c). The plasmon is given for light polarised across c, where the crystal conducts best. That polarisation's ε₁ first rises through zero at 0.41 eV, but with an ε₂ of 75 that is too damped to count as a plasmon. That polarisation has no plasmon up to 24 eV.", "Up to 8 eV, the mean ε₂ of the transitions between bands has a local peak of 86 at 0.9 eV. For light polarised across c, the ε₂ of the transitions between bands is already over 1 at 0.3 eV, the lowest energy that is looked at, so no onset is given.", "The absorption of a small sphere of it in water has no strong, clear peak between 0.5 and 5 eV, but rises to 92 μm² per μm³ by 5 eV. The sphere's plasmon needs ε₁ near −3.5 and a small ε₂.", "From 1.14 eV to 1.78 eV, ε₁ is negative for one polarisation and positive for another, and that is the widest of several such stretches. But to count as hyperbolic it has to be larger in size than ε₂ in both, and no such range is 0.05 eV wide. Within that stretch it comes nearest at 1.73 eV, where ε is −5.6 + 57i across c and 8.3 + 77i along c.", "The remaining notes are on the crystal's structure and ground state.", "Learned potentials relaxed some other structures of this formula and put them higher, and DFT didn't calculate them, so one may still be lower."]}, "run_times": {"this_property": ["r²SCAN single point with independent-particle optics (8 atoms, 504 k-points, 252-point k-mesh for the optics, 144 bands, k·p interpolation between the k-points): 87 s on 4 vCPUs (AMD EPYC)."]}}